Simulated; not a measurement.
{"formula": "HfPd3Al2", "space_group": "P-3m1", "property": "orbital make-up of the electronic states", "method": {"name": "r²SCAN, with Löwdin's projections of the states", "program": "our DFT code", "known_error": "In our tests on 61 crystals, our DFT code and VASP agreed within 0.05 eV on a centre and 1 point on a share nine times in ten, but another choice of orbitals often changes a share by 10 to 60% of itself, and typically moves a centre by 0.1 eV, or by 0.3 for an early metal's d and 0.7 for a metal's p."}, "notes": ["Our DFT code projects the states on free atoms' orbitals, made orthogonal by Löwdin's method, and our own script averages over energy, so counts and shares are approximate.", "A shell's centre is the mean energy of the middle 80% of its filled states, over all its element's atoms, and its marks are the means around their 10% and 90% points. Its count includes its share of the bonds, so a formally empty shell has one too.", "Energies are from the Fermi level, and states are counted down to −12 eV, or −17 for Hf 5d and Al 3p. A shell may have gaps between its marks, so its centre is a mean and needn't be a level. Weight in a distant band can pull a mark far out, and the centre too.", "Densities of states are of both spins, and are converged to about 5%, except beside narrow peaks and in dips. Those at the Fermi level are averaged over about 0.1 eV, so beside a steep edge they take in its tail.", "The rest of the states lies in shells that aren't named, such as most elements' outer s, or in no orbital, as between the atoms. Most metals' empty p shells aren't projected on, so their neighbours' counts and shares take in part of that weight.", "These states are calculated without spin–orbit coupling, which would split Hf 5d."], "structure": {"cell": {"a": 4.45, "c": 10.939}, "sites": [["Hf", "2d", "1/3", "2/3", 0.1702], ["Pd", "2c", 0, 0, 0.2662], ["Pd", "2d", "1/3", "2/3", 0.423], ["Pd", "2d", "1/3", "2/3", 0.9168], ["Al", "1a", 0, 0, 0], ["Al", "1b", 0, 0, 0.5], ["Al", "2d", "1/3", "2/3", 0.6628]], "relaxed_in": "r²SCAN", "starting_structure": "a calculated one from the Alexandria database"}, "values": {"filled_shells": {"Hf 5d": {"electrons_per_atom": 2.9, "centre_eV": -3.31, "lower_mark_eV": -6.2, "upper_mark_eV": -0.4}, "Pd 4d": {"electrons_per_atom": 9.3, "centre_eV": -4.08, "lower_mark_eV": -5.6, "upper_mark_eV": -2.4}, "Al 3p": {"electrons_per_atom": 2.3, "centre_eV": -3.75, "lower_mark_eV": -7.0, "upper_mark_eV": -0.6}}, "states_at_the_fermi_level_per_eV_per_atom": 0.39, "mean_states_per_eV_per_atom_in_ranges_from_the_fermi_level": {"−1.5 to 0 eV": 0.47, "−0.3 to 0 eV": 0.4, "0 to 0.3 eV": 0.45, "0 to 1.5 eV": 0.36}, "shares_at_the_fermi_level_percent": {"Hf 5d": 33, "Pd 4d": 27, "Al 3p": 25, "the rest": 15}, "states_at_the_fermi_level_per_eV_per_atom_of_its_element": {"Hf 5d": 0.77, "Pd 4d": 0.21, "Al 3p": 0.29}}, "ground_state": {"method": "r²SCAN", "program": "our DFT code", "energy_above_hull_meV_per_atom": 35, "magnetic_order": "none"}, "notes_on_the_results": {"notes": ["Within 1.5 eV of the Fermi level the density of states, per eV and atom and averaged over about 0.1 eV, is highest (0.73) at −1.15 eV. It stays above half of that from −1.38 to +0.78 eV. Within 1.5 eV of the Fermi level it is lowest (0.15) at +1.20 eV."]}, "run_times": {"this_property": ["Our DFT code, r²SCAN single point with density of states (12 atoms, 324 k-points, 1,734-point k-mesh for the density of states): 23 s on 16 vCPUs (Intel Xeon)."]}}